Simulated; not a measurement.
{"formula": "Rb4MgCl6", "space_group": "R-3c", "property": "electric field gradients and quadrupole couplings", "method": {"name": "r²SCAN+rVV10", "program": "dft", "known_error": "In our tests on 74 crystals, 83 quadrupole couplings of various elements lay typically 10% from the measured ones, and within 25% four times in five, though small ones can be far off."}, "notes": ["The gradients are for atoms at rest. Vzz is the tensor's principal value of largest size. A coupling is the size of eQVzz/h, for the isotope's tabulated quadrupole moment Q (Stone, IAEA, INDC(NDS)-0833, 2021). A site's number counts its element's sites in the structure's order.", "The remaining notes are on the crystal's structure and ground state.", "The gap of a halide in r²SCAN+rVV10 is typically 25 to 35% too narrow, by our tests."], "structure": {"cell": {"a": 12.202, "c": 15.452}, "sites": [["Rb", "6a", 0, 0, 0.25], ["Rb", "18e", 0.3688, 0, 0.25], ["Mg", "6b", 0, 0, 0], ["Cl", "36f", 0.0245, 0.1813, 0.405]], "relaxed_in": "r²SCAN+rVV10", "starting_structure": "a calculated one from the Alexandria database"}, "values": {"sites": {"Rb1": {"Vzz_1e21_V_per_m2": -7.39, "asymmetry": 0.0, "isotope": "87Rb", "quadrupole_coupling_size_MHz": 23.8, "highest_NQR_line_MHz": 11.9}, "Rb2": {"Vzz_1e21_V_per_m2": -3.6, "asymmetry": 0.07, "isotope": "87Rb", "quadrupole_coupling_size_MHz": 11.6, "highest_NQR_line_MHz": 5.81}, "Mg": {"Vzz_1e21_V_per_m2": -0.014, "asymmetry": 0.0, "isotope": "25Mg", "quadrupole_coupling_size_MHz": 0.068, "highest_NQR_line_MHz": 0.02}, "Cl": {"Vzz_1e21_V_per_m2": 4.45, "asymmetry": 0.25, "Vzz_axis": "towards a neighbouring Mg", "isotope": "35Cl", "quadrupole_coupling_size_MHz": 8.79, "highest_NQR_line_MHz": 4.44}}}, "ground_state": {"method": "r²SCAN+rVV10", "program": "dft", "energy_above_hull_meV_per_atom": 0, "magnetic_order": "none"}, "notes_on_the_results": {"notes": ["By Löwdin's projections, Cl's p orbital along the axis of Vzz holds 1.90 electrons, and the two across it 1.95 each on average. These counts move charge from anions to cations, so they compare only between sites with like neighbours, and to about 0.03 electron. In our tests an imbalance of under 0.2 electron followed the gradient poorly."]}, "run_times": {"this_property": ["r²SCAN+rVV10 single point with electric field gradients (22 atoms, 54 k-points): 12 s on 16 vCPUs (AMD EPYC).", "r²SCAN+rVV10 single point (22 atoms, 54 k-points): 17 s on 16 vCPUs (Intel Xeon).", "Together these used 7.7 vCPU-minutes."]}}